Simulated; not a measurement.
{"formula": "BiMnSnO6", "space_group": "Pc", "property": "Bader charges", "method": {"name": "r²SCAN+U (U = 1.7 eV on Mn), with Bader's analysis of the density", "program": "our DFT code", "known_error": "In our tests on over 100 crystals, our DFT code's and VASP's mean charges of an element differed by 0.01 e in the median, and by about 0.3 e at most, in perchlorates, where our DFT code's match a calculation with all the electrons."}, "notes": ["A Bader charge is not an oxidation state: in a salt it's usually smaller, and in an alloy it also counts how the atoms share the space.", "Our own script averages the atoms' charges, and gives any maximum of the density on a bond between two like atoms of a non-metal or metalloid to those atoms.", "Electrons between the atoms, as in an electride, count as an atom's unless the density has a maximum there.", "The values leave out spin–orbit coupling.", "The remaining notes are on the crystal's structure and ground state.", "The ground state's two gaps alone don't show whether spin–orbit coupling has inverted the bands.", "r²SCAN+U can choose the wrong magnetic order, or give one to a crystal that really has none.", "With a U, an order of the d orbitals can distort a crystal far more than it really does."], "caution": "The crystal's structure or ground state is in some doubt; see the notes after the results.", "structure": {"cell": {"a": 4.759, "b": 4.764, "c": 10.564, "beta": 114.62}, "sites": [["Bi", "2a", 0, 0.2383, 0], ["Mn", "2a", 0.336, 0.2501, 0.3337], ["Sn", "2a", 0.6682, 0.2619, 0.6677], ["O", "2a", 0.0339, 0.4507, 0.8321], ["O", "2a", 0.3135, 0.078, 0.4947], ["O", "2a", 0.3673, 0.429, 0.1763], ["O", "2a", 0.6312, 0.0491, 0.8299], ["O", "2a", 0.6916, 0.4539, 0.5009], ["O", "2a", 0.9758, 0.0401, 0.1694]], "relaxed_in": "r²SCAN+U (U = 1.7 eV on Mn)", "starting_structure": "a calculated one from the Alexandria database"}, "values": {"mean_charges_e": {"Bi": 2.63, "Mn": 1.92, "Sn": 2.6, "O": -1.19}, "mean_basin_volumes_Å3": {"Bi": 12.7, "Mn": 7.9, "Sn": 10.0, "O": 13.0}}, "ground_state": {"method": "r²SCAN+U", "program": "our DFT code", "energy_above_hull_meV_per_atom": 108, "magnetic_order": "antiferromagnetic", "kind_of_order_is_decided_in_this_method": false}, "notes_on_the_results": {"notes": ["The remaining notes are on the crystal's structure and ground state.", "The crystal's relaxation began in space group P4_2nm with 18 atoms in the primitive cell, and didn't keep that symmetry.", "The crystal comes out as a metal with its U, which suits insulators: a U favours moments, and an order of charges or orbitals that would open a gap can be missed."]}, "run_times": {"this_property": ["Our DFT code, r²SCAN+U single point with Bader charges (36 atoms, 224 k-points, spin-polarised): 34 min on 16 vCPUs (AMD EPYC)."]}}